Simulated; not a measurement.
{"formula": "PbB4O7", "space_group": "Pmn2_1", "property": "relaxed structure and ground state", "method": {"name": "r²SCAN", "program": "dft", "spin_orbit_shift_from": {"band gap": "r²SCAN+SOC", "formation energy": "r²SCAN+SOC"}, "in_general": "The crystal is relaxed with density functional theory in a plane-wave PAW code, using r²SCAN, a meta-GGA functional, with spin. DFT starts from a learned potential's guess (PET-MAD or PET-OMat) where that lies near the starting structure, and from the starting structure too where the guess goes far. A few collinear magnetic orders are tried wherever a moment survives, and the relaxation keeps the starting symmetry unless such an order lowers it. All this is at 0 K, for perfectly ordered crystals, without zero-point energy, spin–orbit coupling, a Hubbard U or long-range dispersion forces."}, "values": {"volume_Å3_per_atom": 8.57, "density_g_per_cm3": 5.85, "formation_energy_eV_per_atom": -2.424, "cohesive_energy_eV_per_atom": 6.38, "band_gap_eV": 4.8, "least_direct_gap_eV": 5.47, "formation_energy_with_spin_orbit_eV_per_atom": -2.394, "band_gap_with_spin_orbit_eV": 4.22, "magnetic_order": "none"}, "structure": {"cell": {"a": 10.858, "b": 4.46, "c": 4.249}, "sites": [["Pb", "2a", 0, 0.1962, 0], ["B", "4b", 0.1221, 0.6741, 0.4926], ["B", "4b", 0.2485, 0.8233, 0.9653], ["O", "2a", 0, 0.7641, 0.3852], ["O", "4b", 0.1367, 0.7304, 0.8245], ["O", "4b", 0.1446, 0.3609, 0.419], ["O", "4b", 0.2194, 0.872, 0.3197]], "relaxed_in": "r²SCAN", "starting_structure": "a measured one from the Crystallography Open Database", "before_relaxation": {"space_group": "Pmn2_1", "cell": {"a": 10.86, "b": 4.463, "c": 4.251}, "sites": [["Pb", "2a", 0, 0.1984, 0], ["B", "4b", 0.1224, 0.675, 0.4932], ["B", "4b", 0.2479, 0.82, 0.9652], ["O", "2a", 0, 0.765, 0.3842], ["O", "4b", 0.1361, 0.73, 0.8252], ["O", "4b", 0.1448, 0.362, 0.4182], ["O", "4b", 0.2195, 0.872, 0.3182]]}}, "measured": ["Measured at 293 K: a = 10.860 Å, b = 4.463 Å and c = 4.251 Å (Corker and Glazer, Acta Crystallographica B, 1996; COD 2101476). The relaxed volume is 0.1% smaller. In the measured cell, the relaxed fractional coordinates put every atom within 0.02 Å of its measured place."], "notes_on_the_results": {"notes": ["Relaxed PbB₄O₇: space group Pmn2_1, 24 atoms in the primitive cell, 8.57 Å³ per atom, 5.85 g/cm³", "Neighbours: Pb has 14 O at 2.48 to 3.16 Å [1 more O at 3.25 Å]. B1 and B2 have 4 O at 1.42 to 1.56 Å. O1 has 2 B at 1.46 Å (131° apart) and 1 Pb at 2.53 Å. O2 has 2 B at 1.42 and 1.44 Å (124° apart) and 2 Pb at 2.66 and 2.90 Å. O3 has 2 B at 1.44 and 1.45 Å (131° apart) and 2 Pb at 2.48 and 3.02 Å. O4 has 3 B (1 at 1.53, 1 at 1.55 and 1 at 1.56 Å). The shortest Pb–B distance is 3.17 Å.", "Formation energy: −2.424 eV per atom, from fcc Pb (space group Fm-3m), α-rhombohedral B (space group R-3m) and O₂ molecules.", "Magnetism: no moments survive from a start with parallel spins.", "Band gap (r²SCAN): 4.80 eV, indirect, from the zone-boundary point k = (0, 0.5, 0) to Γ. The least direct gap is 5.47 eV, at Γ. Here k is in the reciprocal axes of the conventional cell.", "Band gap in r²SCAN, with spin–orbit coupling: 4.22 eV, against 4.80 eV without it. With it the least direct gap is 4.76 eV.", "In r²SCAN the coupling raises the formation energy by 0.030 eV per atom, to −2.394."]}, "run_times": {"this_calculation": ["r²SCAN single point, 3 runs (24 atoms): from 9 s (32 k-points) to 30 s (196 k-points) on 4 vCPUs (AMD EPYC), summing to 62 s.", "r²SCAN relaxation (24 atoms, 60 k-points, 5 steps): 7 s on 16 vCPUs (AMD EPYC).", "r²SCAN single point with band energies (24 atoms, 60 k-points, bands at 87 k-points): 13 s on 16 vCPUs (AMD EPYC).", "r²SCAN single point with band energies (24 atoms, 60 k-points, bands at 8 k-points): 21 s on 4 vCPUs (AMD EPYC).", "r²SCAN+SOC single point with band energies, 2 runs (24 atoms, 32 k-points): 17 s (bands at 14 k-points) and 19 s (with a search for the band edges over many further k-points) on 16 vCPUs (AMD EPYC).", "Together these used 20 vCPU-minutes."]}}